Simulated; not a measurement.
{"formula": "Cs6BrF5", "space_group": "C2/m", "property": "relaxed structure and formation energy", "method": {"name": "r²SCAN+rVV10", "program": "dft"}, "notes": ["A learned potential took the relaxation's first steps, and DFT finished it. No distortion of lower symmetry was looked for, except any that an order of spins or orbitals brings, so the crystal may be unstable against one.", "The hull is built from a list of measured and predicted phases of these elements, in the same method. Most of those were relaxed by a learned potential and then loosely by DFT, which in a few left the potential's cell as it was.", "A label such as Cs1 counts that element's sites, in the structure's order.", "The formation energy is relative to bcc Cs, solid Br₂ and F₂ molecules.", "Our list of phases has no other structure of this formula, so none was compared.", "The gap of a halide in r²SCAN+rVV10 is typically 25 to 35% too narrow, by our tests."], "values": {"formation_energy_eV_per_atom": -2.723, "energy_above_hull_meV_per_atom": 53, "cohesive_energy_eV_per_atom": 3.6, "band_gap_eV": 5.48, "gap_is_direct": true, "least_direct_gap_eV": 5.48, "density_g_per_cm3": 4.56, "volume_Å3_per_atom": 29.54, "magnetic_order": "none", "dimensions_of_bonding": 3, "is_polar": false, "nearest_neighbours_Å": {"Cs–F": 2.8, "Cs–Br": 3.4}, "neighbours": {"Cs1": "5 F (1 at 2.80, 2 at 2.99 and 2 at 3.16 Å) and 1 Br at 3.42 Å [CsF₅Br octahedron, uneven bonds, angles 84 to 97°]", "Cs2": "5 F at 2.86 to 3.28 Å and 1 Br at 3.40 Å [CsF₅Br octahedron, uneven bonds, angles 80 to 97°]", "Br": "6 Cs (4 at 3.40 and 2 at 3.42 Å)", "F1": "6 Cs (2 at 2.80 and 4 at 3.16 Å, the nearest two 180° apart)", "F2": "6 Cs (2 at 2.99, 2 at 3.00 and 2 at 3.16 Å)", "F3": "6 Cs (2 at 2.86, 2 at 2.99 and 2 at 3.28 Å)"}, "lowest_mixture_of_other_formulas": [{"formula": "CsF", "space_group": "Fm-3m", "share_of_atoms": 0.833, "formation_energy_eV_per_atom": -2.919, "structure_is_from": "the Materials Project"}, {"formula": "CsBr", "space_group": "Pm-3m", "share_of_atoms": 0.167, "formation_energy_eV_per_atom": -2.06, "structure_is_from": "the Materials Project"}], "energy_above_that_mixture_meV_per_atom": 53}, "structure": {"cell": {"a": 7.64, "b": 13.086, "c": 7.55, "beta": 110.1}, "sites": [["Cs", "4i", 0.2717, 0, 0.7216], ["Cs", "8j", 0.2188, 0.3133, 0.7405], ["Br", "2a", 0, 0, 0], ["F", "2d", 0, 0.5, 0.5], ["F", "4g", 0, 0.3287, 0], ["F", "4h", 0, 0.1571, 0.5]], "relaxed_in": "r²SCAN+rVV10", "before_relaxation": {"source": "a calculated one from the Alexandria database", "space_group": "C2/m", "cell": {"a": 7.82, "b": 13.499, "c": 7.763, "beta": 109.89}, "sites": [["Cs", "4i", 0.2645, 0, 0.717], ["Cs", "8j", 0.2208, 0.3149, 0.7455], ["Br", "2a", 0, 0, 0], ["F", "2d", 0, 0.5, 0.5], ["F", "4g", 0, 0.3282, 0], ["F", "4h", 0, 0.1623, 0.5]]}}, "notes_on_the_results": {"notes": ["The relaxed crystal is itself among the listed phases, one from Alexandria.", "No moments survive from a start with parallel spins.", "The band gap is direct, at Γ. The valence bands are as high at the zone-boundary point k = (0, 1, 0), to within 0.01 eV. Here k is in the reciprocal axes of the conventional cell."], "on_the_method": {"known_error": "On compounds with a large volume per atom in our tests, it missed measured formation enthalpies by 0.06 eV per atom and volumes by 1.7% on average. Its competing phases and elements may have used any of our builds. Put on one zero, their energies agreed within 0.13 meV per atom in nine of ten, but about one magnetic run in fifty ended in another state."}}, "run_times": {"relaxation_and_ground_state": ["The learned potential PET-MAD, first guess at the structure, which DFT may not use (12 atoms): 15 s on 4 vCPUs (AMD EPYC).", "r²SCAN+rVV10 single point (12 atoms, 3×3×3 k-mesh, spin-polarised): 18 s on 4 vCPUs (Intel Xeon).", "r²SCAN+rVV10 single point (12 atoms, 5×5×5 k-mesh): 12 s on 16 vCPUs (Intel Xeon).", "r²SCAN+rVV10 relaxation (12 atoms, 3×3×3 k-mesh, 5 steps): 9 s on 16 vCPUs (Intel Xeon).", "r²SCAN+rVV10 single point with band energies, 2 runs (12 atoms, 3×3×3 k-mesh): 9 s (bands at 29 k-points) and 14 s (bands at 77 k-points) on 16 vCPUs (Intel Xeon).", "Together these used 14 vCPU-minutes."]}}